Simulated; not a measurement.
{"formula": "InAl7N8", "space_group": "Cm", "property": "a dopant's or impurity's charge states, levels and formation energy", "of": {"defect": "Cr on Al's site", "site": ["Al", "4b", 0.2497, 0.2528, 0.5039]}, "series": ["Guests on Al's site in InAl7N8 (Cm)", "Cr on Al's site in different crystals"], "results": {"r²SCAN": {"method": {"name": "r²SCAN supercell at one k-point, searched from several starting structures in PBEsol, corrected for its size, and set against HSE06's band edges, with the energies of the states that are stable or nearly so from a larger supercell of 128 atoms", "program": "VASP 6.6.1 for the supercells and the alignment of the band edges, and our DFT code for the host's permittivities, gap in HSE06 and competing phases, with our own scripts for the search, the relaxations and the size correction", "known_error": "As it's run here, against 45 measured levels of 3d metals on a site (19 in Si or Ge), this method was 0.21 eV off on average, or 17% of the gap (101% at worst), and mostly too high, where guessing mid-gap is 24% off. Any that it didn't find in the gap (8) count as at its edge. That missed our pass mark, since it often mistook the change from one guest to another. As it's run here, 30 levels of 3d metals were 0.19 eV from measured ones on average, or 22% of their mean depth, and mostly too high. Any that it didn't find in the gap (1) count as at its edge. The tests of the method as it's run here weren't blind: the calculation, and our rules for which values count, were refined after results on those cases had been seen, though nothing was fitted to them. With earlier builds and no larger supercell, a blind test passed our mark on 28 levels of Ti to Cu, nearly all in tetrahedral semiconductors, whose depths were 0.18 eV from measured ones on average (21% of the mean depth), though both in gaps of over 3.5 eV were 0.8 eV too high. Formation energies were checked only for 8 interstitial 3d metals in Si, and were 0.43 eV (16%) from measured ones on average, and mostly too low.", "formation_energies": "They are VASP's, all lowered by 0.08 eV, which is our DFT code's difference from it on single points at a charge of +1, each with its own elements. That is because VASP's PAW files here are lighter."}, "values": {"host_band_gap_in_HSE06_eV": 4.53, "stable_charges": [3, 2, 1, 0, -1], "transition_levels": [{"charges": "+3/+2", "above_valence_band_eV": 0.09, "below_conduction_band_eV": 4.44}, {"charges": "+2/+1", "above_valence_band_eV": 0.74, "below_conduction_band_eV": 3.79}, {"charges": "+1/0", "above_valence_band_eV": 2.66, "below_conduction_band_eV": 1.87}, {"charges": "0/-1", "above_valence_band_eV": 3.89, "below_conduction_band_eV": 0.64}], "formation_energy_with_fermi_level_at_valence_band_top_eV": {"+3": -1.92, "+2": -1.83, "+1": -1.09, "0": 1.57, "-1": 5.47, "-2": 10.31}, "formation_energy_with_fermi_level_in_mid_gap_eV": 1.18, "growth_for_these_energies": {"chemical_potentials_from_elements_at_0_K_eV": {"Cr": -1.55, "Al": -3.06}, "in_equilibrium_with": ["the phases into which the crystal would decompose, in its place", "elemental In", "solid InN from the Materials Project", "solid CrN from the Materials Project", "solid AlN from the Materials Project"]}, "unpaired_electrons": {"+3": 0, "+2": 1, "+1": 2, "0": 3, "-1": 4}, "capture_of_a_carrier": {"charge_before": 0, "captures": "hole", "zero_phonon_line_eV": 2.66, "relaxation_energy_eV": 0.73, "mean_phonon_energy_meV": 80, "huang_rhys_factor": 9.1, "classical_barrier_to_nonradiative_capture_eV": 1.29, "emission_peak_if_radiative_eV": 1.94, "emission_width_at_300_K_eV": 0.59}}, "bader_charges": {"method": "Bader's partition of r²SCAN's density in our DFT code, on VASP's structures and spins, in units of e. They are usually much smaller than formal charges.", "by_the_cell's_charge": {"+3": {"guest": 1.9, "atom_that_it_replaces": 2.5, "nearest_neighbours": [{"element": "N", "count": 4, "mean_charge": -1.75, "in_the_perfect_crystal": -2.38}]}, "+2": {"guest": 1.83, "atom_that_it_replaces": 2.5, "nearest_neighbours": [{"element": "N", "count": 4, "mean_charge": -1.89, "in_the_perfect_crystal": -2.38}]}, "+1": {"guest": 1.74, "atom_that_it_replaces": 2.5, "nearest_neighbours": [{"element": "N", "count": 4, "mean_charge": -2.02, "in_the_perfect_crystal": -2.38}]}, "0": {"guest": 1.57, "atom_that_it_replaces": 2.5, "nearest_neighbours": [{"element": "N", "count": 4, "mean_charge": -2.15, "in_the_perfect_crystal": -2.38}]}, "−1": {"guest": 1.27, "atom_that_it_replaces": 2.5, "nearest_neighbours": [{"element": "N", "count": 4, "mean_charge": -2.23, "in_the_perfect_crystal": -2.38}]}}}, "second_code": {"method": "Our DFT code repeated the stable states in r²SCAN as single points on VASP's structures and spins, with its own PAW files and its own energies of the elements. It then searched each for a lower electronic state, with the spin free and the atoms held. The structures, the band edges, any change in a larger supercell and any hydrogen-like estimate are taken from the first calculation, so those aren't checked.", "levels_above_valence_band": {"(+3/+2)": {"VASP_eV": 0.09, "dft_eV": 0.11, "difference_as_percent_of_the_gap": 0.4}, "(+2/+1)": {"VASP_eV": 0.74, "dft_eV": 0.75, "difference_as_percent_of_the_gap": 0.3}, "(+1/0)": {"VASP_eV": 2.66, "dft_eV": 2.68, "difference_as_percent_of_the_gap": 0.4}, "(0/−1)": {"VASP_eV": 3.89, "dft_eV": 3.9, "difference_as_percent_of_the_gap": 0.2}}, "formation_energy_from_the_elements_in_mid_gap": {"VASP_eV": 2.77, "dft_eV": 2.69, "difference_as_percent": -2.9}, "search_by_charge": {"+3": "It found no state more than 0.05 eV lower.", "+2": "It found no state more than 0.05 eV lower.", "+1": "It found no state more than 0.05 eV lower.", "0": "It found no state more than 0.05 eV lower.", "−1": "It found no state more than 0.05 eV lower."}}, "g0w0": {"method": "Our DFT code ran G₀W₀ from r²SCAN, without spin–orbit coupling, on the host's own cell, with a k-mesh of 3×3×3, and on the defect's closed shells, with the supercell's 64 sites and one k-point. A closed shell's quasiparticle gives the level with the atoms held, and our own code corrects that for the cell's size, taking its charge as a point. VASP's energy of the relaxation that follows is added where an electron leaves, and subtracted where one arrives. A level that takes several electrons at once is the mean of its steps. These levels weren't converged in the cell's size or checked against measurements, and a d or f level can depend strongly on the functional from which G₀W₀ starts.", "host's_gap_eV": 5.17, "levels": {"(+3/+2)": {"r²SCAN's_level_as_percent_of_HSE06's_gap": 2, "G₀W₀'s_level_above_its_valence_band_eV": 0.2, "as_percent_of_its_gap": 4, "steps": [{"from_charge": 3, "to_charge": 2, "G₀W₀'s_level_with_the_atoms_held_eV": 0.69, "r²SCAN's_relaxation_energy_eV": 0.49, "change_in_a_larger_supercell_eV": -0.01}]}}}}, "HSE06": {"method": {"name": "HSE06 supercell at one k-point, with the atoms relaxed from where r²SCAN left them after a search in PBEsol, and corrected for its size, with r²SCAN's changes of energy in a larger supercell of 128 atoms", "program": "Our DFT code, after the semilocal runs in VASP 6.6.1, with our own scripts for the search, the relaxations and the size correction", "known_error": "As it's run here, against 45 measured levels of 3d metals on a site (19 in Si or Ge), this method was 0.18 eV off on average, or 16% of the gap (101% at worst), where guessing mid-gap is 24% off. Any that it didn't find in the gap (7) count as at its edge. That missed our pass mark, since it often mistook the change from one guest to another. As it's run here, 30 levels of 3d metals were 0.18 eV from measured ones on average, or 21% of their mean depth. Any that it didn't find in the gap (5) count as at its edge. The tests of the method as it's run here weren't blind: the calculation, and our rules for which values count, were refined after results on those cases had been seen, though nothing was fitted to them."}, "values": {"host_band_gap_eV": 4.54, "stable_charges": [2, 1, 0, -1], "transition_levels": [{"charges": "+2/+1", "above_valence_band_eV": 0.25, "below_conduction_band_eV": 4.29}, {"charges": "+1/0", "above_valence_band_eV": 2.26, "below_conduction_band_eV": 2.28}, {"charges": "0/-1", "above_valence_band_eV": 3.61, "below_conduction_band_eV": 0.93}], "capture_of_a_carrier": {"charge_before": 1, "captures": "electron", "zero_phonon_line_eV": 2.28, "relaxation_energy_eV": 0.87, "mean_phonon_energy_meV": 91, "huang_rhys_factor": 9.6, "classical_barrier_to_nonradiative_capture_eV": 0.57, "emission_peak_if_radiative_eV": 1.41, "emission_width_at_300_K_eV": 0.68}}}, "DD-RSH-CAM": {"method": {"name": "DD-RSH-CAM supercell at one k-point, with the atoms relaxed from where r²SCAN left them after a search in PBEsol, and corrected for its size, with r²SCAN's changes of energy in a larger supercell of 128 atoms", "program": "Our DFT code, after the semilocal runs in VASP 6.6.1, with our own scripts for the search, the relaxations and the size correction", "known_error": "As it's run here, against 42 measured levels of 3d metals on a site (19 in Si or Ge), this method was 0.23 eV off on average, or 19% of the gap (89% at worst), where guessing mid-gap is 24% off. Any that it didn't find in the gap (7) count as at its edge. That missed our pass mark, since it often mistook the change from one guest to another. It gave no value for 3 more. As it's run here, 27 levels of 3d metals were 0.44 eV from measured ones on average, or 51% of their mean depth. We count that as a miss. Any that it didn't find in the gap (7) count as at its edge. It gave no value for 3 more, which may be the harder ones. The tests of the method as it's run here weren't blind: the calculation, and our rules for which values count, were refined after results on those cases had been seen, though nothing was fitted to them."}, "values": {"host_band_gap_eV": 5.22, "stable_charges": [1, 0, -1], "transition_levels": [{"charges": "+1/0", "above_valence_band_eV": 2.22, "below_conduction_band_eV": 3.0}, {"charges": "0/-1", "above_valence_band_eV": 3.94, "below_conduction_band_eV": 1.28}], "capture_of_a_carrier": {"charge_before": 1, "captures": "electron", "zero_phonon_line_eV": 3.0, "relaxation_energy_eV": 1.01, "mean_phonon_energy_meV": 94, "huang_rhys_factor": 10.8, "classical_barrier_to_nonradiative_capture_eV": 0.97, "emission_peak_if_radiative_eV": 1.98, "emission_width_at_300_K_eV": 0.75}}}}, "agreement": "The functionals r²SCAN, HSE06 and DD-RSH-CAM agree that this defect can turn positive (a donor level) or negative (an acceptor level), but not on its charges: in r²SCAN it is stable at a charge of +3, +2, +1, 0 and −1; in HSE06 at +2, +1, 0 and −1; in DD-RSH-CAM at +1, 0 and −1. A level counts here however deep it is, and needn't dope the crystal. Of the levels that can be compared, (+1/0) differs most: r²SCAN, HSE06 and DD-RSH-CAM put it 59%, 50% and 43% of the way up their gaps, and differ by 16% of the gap. These results aren't independent: the hybrids start from r²SCAN's structures and spins, or from each other's, and try no other charge, and r²SCAN takes HSE06's band edges.", "formation_energy_from_the_elements_in_mid_gap": {"about": "The guest comes from its element at 0 K, and any atom that it replaces returns to its own, so no compound limits their chemical potentials. The Fermi level is in the middle of HSE06's gap, and each method has its own lowest charge there. The elements have r²SCAN's structures and magnetic orders in each method, but for weak moments and moves worth under 0.05 eV, and any change that r²SCAN found in a larger supercell is added in each. Unless it's noted otherwise, the r²SCAN and rev-vdW-DF2 values are VASP's, shifted by our DFT code's difference from it on single points in r²SCAN. The HSE06 value comes from the same code and supercells as its levels, with no dispersion forces. The rev-vdW-DF2 value comes from single points in VASP on r²SCAN's structures and spins, at each charge within 0.5 eV of the lowest in r²SCAN. HSE06's and rev-vdW-DF2's formation energies haven't been checked against measurements. The charge in mid-gap is +1 in r²SCAN, 0 in HSE06, +1 in rev-vdW-DF2. HSE06's value rests on elemental Cr, and a hybrid is poorly suited to a magnetic metal.", "r²SCAN": {"program": "VASP, shifted towards our DFT code", "charge": 1, "energy_eV": 2.69}, "HSE06": {"program": "our DFT code", "charge": 0, "energy_eV": 2.89, "by_charge_with_fermi_level_at_valence_band_top_eV": {"+2": 0.38, "+1": 0.63, "0": 2.89, "−1": 6.5}}, "rev-vdW-DF2": {"program": "VASP, shifted towards our DFT code", "charge": 1, "energy_eV": 2.84}, "agreement": {"on_the_sign": "they agree", "spread_eV": 0.2, "spread_as_percent_of_the_mean_size": 7}}, "explaining_quantities": {"about": "These are for the first supercell, and the charges that came out stable, except those whose energy is only an estimate. Each functional relaxes from the last one's structure, and stops once it's predicted to gain under 8 meV more (16 in r²SCAN, after its first step), so distances may be a few hundredths of an Å off its own minimum, or still the last one's. One k-point can split bonds that should be equal, by as much as 6% for a soft centre in a narrow gap, and so a splitting of that size doesn't show a real distortion. A guest's move off its site may be false too. Orbitals are Kohn–Sham ones at the supercell's one k-point, which misses the band edges, and count from that functional's own valence-band top with no correction for the cell's charge, so they aren't transition levels. The nearest atoms needn't all be bonded.", "host_band_edges_on_r²SCAN's_structure_with_the_mean_potentials_aligned": {"r²SCAN": {"valence_band_top_eV": 0.0, "conduction_band_bottom_eV": 3.81}, "HSE06": {"valence_band_top_eV": -0.63, "conduction_band_bottom_eV": 3.9}}, "host_static_permittivity_in_r²SCAN_principal_values": [8.3, 8.3, 9.5], "r²SCAN": {"moments_and_shares": "within VASP's atomic spheres", "nearest_atoms_of_the_replaced_atom_Å": {"N": [1.86, 1.87, 1.92, 1.92]}, "by_charge": {"+3": {"no_atom_moved_in_this_functional": true, "nearest_atoms_Å": {"N": [1.74, 1.75, 1.78, 1.8]}, "guest_off_its_site_Å": 0.01, "largest_move_of_a_host_atom_Å": 0.14, "the_cell's_moment_μB": 0, "highest_filled_orbital": {"eV": -0.29, "percent_on_the_guest": 1}, "lowest_empty_orbital": {"eV": 0.82, "percent_on_the_guest": 73}}, "+2": {"no_atom_moved_in_this_functional": true, "nearest_atoms_Å": {"N": [1.78, 1.8, 1.84, 1.84]}, "guest_off_its_site_Å": 0.02, "largest_move_of_a_host_atom_Å": 0.09, "the_cell's_moment_μB": 1, "moment_on_the_guest_μB": 1.05, "highest_filled_orbital": {"eV": 0.25, "percent_on_the_guest": 60}, "lowest_empty_orbital": {"eV": 0.95, "percent_on_the_guest": 67}}, "+1": {"nearest_atoms_Å": {"N": [1.84, 1.85, 1.91, 1.92]}, "guest_off_its_site_Å": 0.02, "largest_move_of_a_host_atom_Å": 0.04, "the_cell's_moment_μB": 2, "moment_on_the_guest_μB": 1.83, "highest_filled_orbital": {"eV": 0.66, "percent_on_the_guest": 62}, "lowest_empty_orbital": {"eV": 2.56, "percent_on_the_guest": 71}}, "0": {"nearest_atoms_Å": {"N": [1.93, 1.94, 2.0, 2.0]}, "guest_off_its_site_Å": 0.06, "largest_move_of_a_host_atom_Å": 0.14, "the_cell's_moment_μB": 3, "moment_on_the_guest_μB": 2.53, "highest_filled_orbital": {"eV": 2.08, "percent_on_the_guest": 71}, "lowest_empty_orbital": {"eV": 3.21, "percent_on_the_guest": 76}}, "-1": {"nearest_atoms_Å": {"N": [2.03, 2.04, 2.05, 2.1]}, "guest_off_its_site_Å": 0.14, "largest_move_of_a_host_atom_Å": 0.21, "the_cell's_moment_μB": 4, "moment_on_the_guest_μB": 3.05, "highest_filled_orbital": {"eV": 2.84, "percent_on_the_guest": 69}, "lowest_empty_orbital": {"eV": 3.58, "percent_on_the_guest": 80}}}}, "HSE06": {"moments_and_shares": "Hirshfeld's and Voronoi's, in our DFT code", "nearest_atoms_of_the_replaced_atom_Å": {"N": [1.86, 1.87, 1.92, 1.92]}, "by_charge": {"+2": {"nearest_atoms_Å": {"N": [1.77, 1.78, 1.82, 1.83]}, "guest_off_its_site_Å": 0.01, "largest_move_of_a_host_atom_Å": 0.1, "the_cell's_moment_μB": 1, "moment_on_the_guest_μB": 1.05, "highest_filled_orbital": {"eV": -0.12, "percent_on_the_guest": 13}, "lowest_empty_orbital": {"eV": 2.04, "percent_on_the_guest": 59}}, "+1": {"nearest_atoms_Å": {"N": [1.83, 1.84, 1.89, 1.9]}, "guest_off_its_site_Å": 0.03, "largest_move_of_a_host_atom_Å": 0.04, "the_cell's_moment_μB": 2, "moment_on_the_guest_μB": 1.88, "highest_filled_orbital": {"eV": 0.17, "percent_on_the_guest": 30}, "lowest_empty_orbital": {"eV": 3.61, "percent_on_the_guest": 56}}, "0": {"nearest_atoms_Å": {"N": [1.92, 1.93, 1.98, 2.0]}, "guest_off_its_site_Å": 0.05, "largest_move_of_a_host_atom_Å": 0.13, "the_cell's_moment_μB": 3, "moment_on_the_guest_μB": 2.68, "highest_filled_orbital": {"eV": 1.54, "percent_on_the_guest": 49}, "lowest_empty_orbital": {"eV": 4.27, "percent_on_the_guest": 55}}, "-1": {"nearest_atoms_Å": {"N": [2.04, 2.05, 2.05, 2.1]}, "guest_off_its_site_Å": 0.11, "largest_move_of_a_host_atom_Å": 0.2, "the_cell's_moment_μB": 4, "moment_on_the_guest_μB": 3.39, "highest_filled_orbital": {"eV": 2.6, "percent_on_the_guest": 56}, "lowest_empty_orbital": {"eV": 4.99, "percent_on_the_guest": 62}}}}, "DD-RSH-CAM": {"moments_and_shares": "Hirshfeld's and Voronoi's, in our DFT code", "nearest_atoms_of_the_replaced_atom_Å": {"N": [1.86, 1.87, 1.92, 1.92]}, "by_charge": {"+1": {"nearest_atoms_Å": {"N": [1.83, 1.83, 1.89, 1.9]}, "guest_off_its_site_Å": 0.03, "largest_move_of_a_host_atom_Å": 0.05, "the_cell's_moment_μB": 2, "moment_on_the_guest_μB": 1.99, "highest_filled_orbital": {"eV": -0.16, "percent_on_the_guest": 4}, "lowest_empty_orbital": {"eV": 4.64, "percent_on_the_guest": 55}}, "0": {"nearest_atoms_Å": {"N": [1.93, 1.93, 1.99, 2.02]}, "guest_off_its_site_Å": 0.05, "largest_move_of_a_host_atom_Å": 0.14, "the_cell's_moment_μB": 3, "moment_on_the_guest_μB": 2.75, "highest_filled_orbital": {"eV": 0.78, "percent_on_the_guest": 30}, "lowest_empty_orbital": {"eV": 5.45, "percent_on_the_guest": 53}}, "-1": {"nearest_atoms_Å": {"N": [2.07, 2.07, 2.08, 2.11]}, "guest_off_its_site_Å": 0.07, "largest_move_of_a_host_atom_Å": 0.21, "the_cell's_moment_μB": 4, "moment_on_the_guest_μB": 3.52, "highest_filled_orbital": {"eV": 2.0, "percent_on_the_guest": 48}, "lowest_empty_orbital": {"eV": 6.28, "percent_on_the_guest": 2}}}}}, "structure": {"host": {"relaxed_in": "r²SCAN", "relaxed_by": "our DFT code", "cell": {"a": 10.17, "b": 6.315, "c": 7.464, "beta": 132.77}, "sites": [["In", "2a", 0, 0, 0], ["Al", "2a", 0.0872, 0, 0.6678], ["Al", "2a", 0.5008, 0, 0.0076], ["Al", "2a", 0.5767, 0, 0.6676], ["Al", "4b", 0.2497, 0.2528, 0.5039], ["Al", "4b", 0.3373, 0.2498, 0.1753], ["N", "2a", 0.2086, 0, 0.0022], ["N", "2a", 0.277, 0, 0.6695], ["N", "2a", 0.6919, 0, 0.0059], ["N", "2a", 0.7506, 0, 0.6437], ["N", "4b", 0.0273, 0.2674, 0.1858], ["N", "4b", 0.439, 0.2528, 0.5054]], "starting_structure": "an ordered model of a disordered alloy, made by putting other elements into a structure from the Materials Project or the Crystallography Open Database and relaxing it with the learned potential PET-OMat"}, "defect_in_r²SCAN": {"supercell_vectors_Å": [[-5.07, 6.315, 5.478], [5.07, 6.315, -5.478], [-5.1, 6.315, -5.481]], "the_16_nearest_atoms_from_the_guest_by_charge_Å": {"+3": [["N", -0.6, 0.1, -1.63], ["N", -0.65, 1.47, 0.7], ["N", 1.78, 0.02, -0.01], ["N", -0.55, -1.49, 0.84], ["Al", 2.5, -1.66, 0.93], ["Al", -2.56, -1.58, 0.88], ["Al", -2.6, -0.02, -1.79], ["In", 0.05, 1.57, 2.75], ["Al", 2.56, 0.0, -1.89], ["Al", 0.04, 3.19, -0.03], ["N", -3.19, -0.02, 0.0], ["Al", 0.02, 1.62, -2.76], ["Al", -2.67, 1.56, 0.89], ["Al", 0.03, -1.57, 2.82], ["Al", 2.62, 1.65, 0.92], ["Al", 0.02, -3.24, -0.04]], "+2": [["N", -0.62, 0.12, -1.67], ["N", -0.68, 1.51, 0.69], ["N", 1.84, 0.01, -0.01], ["N", -0.52, -1.54, 0.87], ["Al", -2.52, -1.59, 0.88], ["Al", 2.5, -1.63, 0.91], ["In", 0.05, 1.56, 2.72], ["Al", -2.58, -0.02, -1.8], ["Al", 0.04, 3.17, -0.03], ["Al", 2.57, -0.01, -1.86], ["N", -3.18, -0.03, 0.0], ["Al", 0.02, 1.61, -2.75], ["Al", -2.64, 1.56, 0.89], ["Al", 2.62, 1.61, 0.91], ["Al", 0.03, -1.58, 2.8], ["In", 0.03, -1.61, -2.79]], "+1": [["N", -0.62, 0.09, -1.73], ["N", -0.68, 1.55, 0.75], ["N", -0.54, -1.59, 0.9], ["N", 1.92, 0.0, 0.0], ["Al", -2.5, -1.6, 0.89], ["Al", -2.54, -0.02, -1.81], ["Al", 2.51, -1.62, 0.9], ["In", 0.06, 1.56, 2.73], ["N", -3.15, -0.04, 0.0], ["Al", 0.04, 3.15, -0.02], ["Al", 0.02, 1.59, -2.74], ["Al", 2.58, -0.02, -1.83], ["Al", -2.61, 1.56, 0.89], ["Al", 2.63, 1.59, 0.9], ["Al", 0.03, -1.6, 2.78], ["In", 0.04, -1.62, -2.78]], "0": [["N", -0.63, 0.18, -1.82], ["N", -0.69, 1.67, 0.72], ["N", 2.0, 0.03, -0.01], ["N", -0.53, -1.68, 0.95], ["Al", -2.45, -1.59, 0.89], ["Al", -2.51, 0.03, -1.83], ["In", 0.06, 1.59, 2.67], ["Al", 2.53, -1.57, 0.87], ["N", -3.11, -0.01, -0.01], ["Al", -2.57, 1.61, 0.87], ["In", 0.05, -1.54, -2.77], ["Al", 2.6, 0.02, -1.83], ["Al", 0.05, -1.59, 2.77], ["Al", 0.05, 3.19, -0.05], ["Al", 0.05, -3.2, -0.02], ["Al", 0.03, 1.63, -2.76]], "-1": [["N", -0.8, 1.75, 0.64], ["N", 2.04, 0.02, -0.12], ["N", -0.63, -1.76, 0.85], ["N", -0.73, 0.15, -1.96], ["In", 0.01, 1.55, 2.52], ["Al", 2.48, -1.58, 0.76], ["Al", -0.03, -1.58, 2.63], ["Al", -2.51, -1.6, 0.77], ["Al", 2.59, 1.59, 0.77], ["N", -3.18, -0.01, -0.12], ["Al", -2.64, 1.61, 0.76], ["Al", -0.03, 3.19, -0.15], ["Al", 2.55, 0.01, -1.93], ["Al", -0.02, -3.2, -0.14], ["Al", -2.56, 0.02, -1.95], ["In", -0.01, -1.54, -2.86]]}}}, "notes": {"on all the methods": ["Charges from +3 to −3 were calculated, in a supercell of 64 atoms whose images lie 9.8 Å apart. There, at one mean-value k-point, away from Γ, VASP relaxed 178 defect structures with PBEsol, and then, with r²SCAN, the best at each charge that the defect held. A relaxation stops, often at its first step in the second functional, once it is predicted to gain under 4 meV more in the first or 8 meV in the second (16 after its first step), and that gain is counted. One that runs out of steps may have up to 50 meV left. The size correction (after Kumagai and Oba) uses a static permittivity of 8.3 to 9.5 by axis. Of the structures in PBEsol, 24 began from random distortions on the reported site, at charges of +3, +2, +1, 0, −1 and −2. Where PBEsol left other forms near the best there, the lowest few were relaxed in r²SCAN too. Last, two in PBEsol began from the best structure of a nearby charge. That stage found no clearly lower state that is counted. Each of three sites of Al had its own search through the charges. The numbers here are for the site Al4, on which the defect costs least in r²SCAN, to within 0.05 eV, at a charge of 0. Of the five sites that Al has, only three were calculated.", "The levels on the other sites are only for information, and are from r²SCAN's energies in the first supercell, counted from HSE06's valence-band top. On Al5 it costs 0.10 eV more in mid-gap, and has (+3/+2) at 0.11 eV; (+2/+1) at 0.63 eV; (+1/0) at 2.56 eV; (0/−1) at 3.62 eV. On Al1 it costs 0.17 eV more in mid-gap, and has (+3/+2) at 0.04 eV; (+2/+1) at 0.55 eV; (+1/0) at 2.53 eV; (0/−1) at 3.55 eV.", "Only the nearest neighbours are listed, so longer bonds may be left out.", "An element's sites are numbered in the order in which the structure lists them.", "Every value leaves out spin–orbit coupling, which in r²SCAN hardly changes the host's gap.", "The host was relaxed with its symmetry kept. On a coarser k-mesh that both codes took, VASP's gap with the supercell's PAW files differs from our DFT code's in HSE06 by −0.011 eV (−0.2%), and in DD-RSH-CAM by −0.041 eV (−0.8%). The conduction-band bottom is set by our DFT code's gap, so depths below it from VASP's cells would change by as much against VASP's own.", "DD-RSH-CAM's share of exact exchange comes from the electronic permittivity in r²SCAN, and wasn't made self-consistent. Fitted to the screening in the random-phase approximation on r²SCAN's bands, its inverse range is 1.43 Å⁻¹.", "The search can still miss a lower structure. In 91 settled defects of a random sample, twelve further random starting structures at each charge that they held lowered the least energy at some Fermi level by over 0.1 eV in 11, in r²SCAN's first supercell. The median of those falls was 0.4 eV (17% of the gap), and the largest 1.9 eV. Counting unstable charges too, 27 of 424 states fell by over 0.1 eV. This record's values include no such further random structures.", "To scale any error here, 0.1 eV is 2.2% of this crystal's gap in HSE06. The tests and other runs of ours that the methods' notes cite mostly used earlier builds of the programs."], "on r²SCAN": ["Aligned by the mean electrostatic potential, HSE06's valence-band top lies 0.63 eV below r²SCAN's, and its conduction-band bottom 0.09 eV above r²SCAN's, whose gap is 3.81 eV with the supercell's settings. Unless it is said below, a deep level stays put while those edges move, so its depth changes by that edge's shift.", "With r²SCAN, VASP also relaxed the states that are stable or nearly so in a larger supercell, of 128 atoms whose images lie 12.0 Å apart, and corrected them likewise. That changed their energies by +0.09 eV at +3, +0.09 eV at +2, +0.04 eV at +1, +0.01 eV at 0, +0.03 eV at −1 and +0.09 eV at −2. The results include those changes, while the structures and the relaxation that follows a capture are the first cell's. Any other charge takes the change of the nearest one that was repeated. Counting from the valence-band top, the first cell alone gave (+3/+2) at 0.10 eV; (+2/+1) at 0.78 eV; (+1/0) at 2.69 eV; (0/−1) at 3.88 eV.", "At a charge of +3, it has 4 N at 1.74 to 1.80 Å, where Al had 4 N at 1.86 to 1.92 Å. At a charge of +2, with one unpaired electron and 85% of the atoms' spin on one Cr, it has 4 N at 1.78 to 1.84 Å, where Al had 4 N at 1.86 to 1.92 Å. At a charge of +1, with two unpaired electrons and 93% of the atoms' spin on one Cr, it has 4 N at 1.84 to 1.92 Å, where Al had 4 N at 1.86 to 1.92 Å. At a charge of 0, with three unpaired electrons and 97% of the atoms' spin on one Cr, it has 4 N at 1.93 to 2.00 Å, where Al had 4 N at 1.86 to 1.92 Å. At a charge of −1, with four unpaired electrons and 94% of the atoms' spin on one Cr, it has 4 N at 2.03 to 2.10 Å, where Al had 4 N at 1.86 to 1.92 Å.", "By these energies the crystal can't form from N₂ at 1000 K and 1 bar (−1.03 eV for N), so, of the growths that its competing phases allow, the one that needs the least of that gas is taken, whether or not it is the best. These energies put the crystal 45 meV per atom above its competing phases of other formulas, so it is taken as level with them, which narrows the chemical potentials' range or fixes them.", "At a charge of 0 the defect can capture a hole from the valence-band top, which frees 2.66 eV. The atoms then move, by 1.2 amu^½ Å in mass-weighted distance, and give 0.73 eV to phonons, so the emission peaks at 1.94 eV. Of that relaxation, 0.22 eV is the correction for the cell's size, mostly for the ions' polarisation beyond it. The motion and its forces are only those within the cell. By the forces that set off that motion, the phonons' mean energy is 80 meV, and so the Huang–Rhys factor is 9.1. That makes the band 0.57 eV wide at half its height in the cold, and 0.59 eV at 300 K. The two states' parabolas cross 1.3 eV up, which is the classical barrier to capture without light. Any error in HSE06's gap passes into these energies. Stiff modes rule the phonons' mean energy, so the Huang–Rhys factor is a lower bound. This isn't the light of a transition within Cr's own d or f shells, which wasn't calculated. In our tests of an earlier version of this method in GaN, emission peaks were 0.15 to 0.9 eV too low, or 4 to 26% of its gap.", "At a charge of +1 at least one starting structure didn't settle, or moved atoms too far out for this cell, and is left out. Where Cr has a partly filled d or f shell, its levels are less sure, since r²SCAN misplaces such a shell. That near the valence-band top, and at so high a charge, (+3/+2) may not lie in the gap at all, given the error of the correction for the cell's size.", "With the Fermi level at the valence-band top, the formation energy is 16.41 eV at a charge of −3. By these runs that charge is never stable, and in a larger cell the defect may not keep it.", "With the Fermi level less than 1.09 eV above the valence-band top its energy is below zero, so it would form until it had pushed the Fermi level back.", "The size correction reaches 2.3 eV in the first supercell, so the energy at a charge of +3 is less sure. The level (+3/+2) lies inside r²SCAN's own valence band, and would leave the gap if it moved with that edge to HSE06's. HSE06 often makes so wide a gap too narrow, by a few tenths of an eV or, in the widest, by over 2 eV, so levels may lie further from one edge or both than is given, and one just inside the true gap may be missed. The edges' error also passes into the formation energies of charged states, and of those with a shallow or localised carrier.", "The chemical potentials rest on energies at 0 K in r²SCAN, by our DFT code, of the elements, the host and any competing phases, each relaxed within its symmetry and searched for lower magnetic states in small cells. Those phases were picked from lists of known and predicted crystals by earlier calculations and learned potentials' estimates, so one may have been missed. Unmeasured cells that seem to be only the host with a little of the guest weren't counted."], "on HSE06": ["Our DFT code then relaxed the perfect cell and seven of the defect's structures in HSE06, on the same lattice. The perfect cell's atoms moved by up to 0.01 Å, which gained 0.01 eV, and the defect's structures were given the same moves beforehand. The valence-band top and the gap of 4.54 eV are HSE06's by our DFT code for the crystal's own cell, whose atoms were relaxed likewise, but on a k-mesh and with its symmetry kept. That widened the gap by 0.01 eV.", "At each structure's end our DFT code searched for a lower electronic state, with the net spin free. The atoms were held in that search, so it can miss a state that is lower only once they have moved. For the states that count it found none more than 0.03 eV lower.", "With r²SCAN, VASP also relaxed the states that are stable or nearly so in a larger supercell, of 128 atoms whose images lie 12.0 Å apart, and corrected them likewise. That changed their energies by +0.09 eV at +3, +0.09 eV at +2, +0.04 eV at +1, +0.01 eV at 0, +0.03 eV at −1 and +0.09 eV at −2. HSE06 wasn't run in that cell, and its energies at those charges are given the same changes. Any other charge takes the change of the nearest one that was repeated.", "As the Fermi level rises through the gap, the defect's charge goes from +2 to +1, then 0, then −1. (+2/+1) lies 0.25 eV above the valence-band top and 4.29 eV below the conduction-band bottom. (+1/0) lies 2.26 eV above the valence-band top and 2.28 eV below the conduction-band bottom. (0/−1) lies 3.61 eV above the valence-band top and 0.93 eV below the conduction-band bottom.", "Counting from the valence-band top, the study from r²SCAN's energies, in HSE06's gap of 4.53 eV on r²SCAN's structure, has (+3/+2) at 0.09 eV; (+2/+1) at 0.74 eV; (+1/0) at 2.66 eV; (0/−1) at 3.89 eV.", "At a charge of +2, with one unpaired electron and 89% of the atoms' spin on one Cr, it has 4 N at 1.77 to 1.83 Å, where Al had 4 N at 1.86 to 1.92 Å. At a charge of +1, with two unpaired electrons and 94% of the atoms' spin on one Cr, it has 4 N at 1.83 to 1.90 Å, where Al had 4 N at 1.86 to 1.92 Å. At a charge of 0, with three unpaired electrons and 89% of the atoms' spin on one Cr, it has 4 N at 1.92 to 2.00 Å, where Al had 4 N at 1.86 to 1.92 Å. At a charge of −1, with four unpaired electrons and 85% of the atoms' spin on one Cr, it has 4 N at 2.04 to 2.10 Å, where Al had 4 N at 1.86 to 1.92 Å.", "The defect's own relaxation in HSE06 gained 0.07 eV at +3, 0.02 eV at +2, 0.01 eV at +1, 0.01 eV at 0, 0.02 eV at −1, 0.01 eV at −2 and 0.01 eV at −3.", "At a charge of +1 the defect can capture an electron from the conduction-band bottom, which frees 2.28 eV. The atoms then move, by 1.2 amu^½ Å in mass-weighted distance, and give 0.87 eV to phonons, so the emission peaks at 1.41 eV. Of that relaxation, 0.23 eV is the correction for the cell's size, mostly for the ions' polarisation beyond it. The motion and its forces are only those within the cell. By the forces that set off that motion, the phonons' mean energy is 91 meV, and so the Huang–Rhys factor is 9.6. That makes the band 0.66 eV wide at half its height in the cold, and 0.68 eV at 300 K. The two states' parabolas cross 0.57 eV up, which is the classical barrier to capture without light. Any error in HSE06's gap passes into these energies. Stiff modes rule the phonons' mean energy, so the Huang–Rhys factor is a lower bound. This isn't the light of a transition within Cr's own d or f shells, which wasn't calculated. This hybrid's light, as it's calculated here, wasn't checked against measurement.", "At a charge of +1 at least one starting structure didn't settle, or moved atoms too far out for this cell, and is left out. Where Cr has a partly filled d or f shell, its levels are less sure, since its starting structures and spins come from semilocal functionals, and a hybrid too can misplace such a shell. That near the valence-band top, and at so high a charge, (+2/+1) may not lie in the gap at all, given the error of the correction for the cell's size.", "HSE06 often makes so wide a gap too narrow, by a few tenths of an eV or, in the widest, by over 2 eV, so levels may lie further from one edge or both than is given, and one just inside the true gap may be missed."], "on DD-RSH-CAM": ["Our DFT code then relaxed the perfect cell and seven of the defect's structures in DD-RSH-CAM, on the same lattice. The perfect cell's atoms moved by up to 0.01 Å, which gained 0.01 eV, and the defect's structures were given the same moves beforehand. The valence-band top and the gap of 5.22 eV are DD-RSH-CAM's by our DFT code for the crystal's own cell, whose atoms were relaxed likewise, but on a k-mesh and with its symmetry kept. That widened the gap by 0.01 eV. DD-RSH-CAM's share of exact exchange falls from 100% at short range to 22% at long range, which is the inverse of the crystal's electronic permittivity, and is half way between at 0.3 Å.", "At each structure's end our DFT code searched for a lower electronic state, with the net spin free. The atoms were held in that search, so it can miss a state that is lower only once they have moved. For the states that count it found none more than 0.03 eV lower.", "With r²SCAN, VASP also relaxed the states that are stable or nearly so in a larger supercell, of 128 atoms whose images lie 12.0 Å apart, and corrected them likewise. That changed their energies by +0.09 eV at +3, +0.09 eV at +2, +0.04 eV at +1, +0.01 eV at 0, +0.03 eV at −1 and +0.09 eV at −2. DD-RSH-CAM wasn't run in that cell, and its energies at those charges are given the same changes. Any other charge takes the change of the nearest one that was repeated.", "As the Fermi level rises through the gap, the defect's charge goes from +1 to 0, then −1. (+1/0) lies 2.22 eV above the valence-band top and 3.00 eV below the conduction-band bottom. (0/−1) lies 3.94 eV above the valence-band top and 1.28 eV below the conduction-band bottom.", "Counting from the valence-band top, the study from r²SCAN's energies, in HSE06's gap of 4.5 eV, has (+3/+2) at 0.09 eV; (+2/+1) at 0.74 eV; (+1/0) at 2.66 eV; (0/−1) at 3.89 eV. That puts (+3/+2) 4.44 eV, (+2/+1) 3.79 eV, (+1/0) 1.87 eV and (0/−1) 0.64 eV below HSE06's conduction-band bottom.", "At a charge of +1, with two unpaired electrons and 93% of the atoms' spin on one Cr, it has 4 N at 1.83 to 1.90 Å, where Al had 4 N at 1.86 to 1.92 Å. At a charge of 0, with three unpaired electrons and 92% of the atoms' spin on one Cr, it has 4 N at 1.93 to 2.02 Å, where Al had 4 N at 1.86 to 1.92 Å. At a charge of −1, with four unpaired electrons and 88% of the atoms' spin on one Cr, it has 4 N at 2.07 to 2.11 Å, where Al had 4 N at 1.86 to 1.92 Å.", "The defect's own relaxation in DD-RSH-CAM gained 0.15 eV at +3, 0.04 eV at +2, 0.01 eV at +1, 0.01 eV at 0, 0.06 eV at −1, 0.04 eV at −2 and 0.04 eV at −3.", "At a charge of +1 the defect can capture an electron from the conduction-band bottom, which frees 3.00 eV. The atoms then move, by 1.2 amu^½ Å in mass-weighted distance, and give 1.01 eV to phonons, so the emission peaks at 1.98 eV. Of that relaxation, 0.23 eV is the correction for the cell's size, mostly for the ions' polarisation beyond it. The motion and its forces are only those within the cell. By the forces that set off that motion, the phonons' mean energy is 94 meV, and so the Huang–Rhys factor is 11. That makes the band 0.73 eV wide at half its height in the cold, and 0.75 eV at 300 K. The two states' parabolas cross 0.97 eV up, which is the classical barrier to capture without light. Any error in DD-RSH-CAM's gap passes into these energies. Stiff modes rule the phonons' mean energy, so the Huang–Rhys factor is a lower bound. This isn't the light of a transition within Cr's own d or f shells, which wasn't calculated. This hybrid's light, as it's calculated here, wasn't checked against measurement.", "At a charge of +1 at least one starting structure didn't settle, or moved atoms too far out for this cell, and is left out. Where Cr has a partly filled d or f shell, its levels are less sure, since its starting structures and spins come from semilocal functionals, and a hybrid too can misplace such a shell."]}, "run_times": ["HSE06 single point, with a search for lower states, in our DFT code, 2 runs (64 atoms): 89 to 426 s each on 8 vCPUs (AMD EPYC, Intel Xeon).", "HSE06 relaxation, with a search for lower states, in our DFT code, 8 runs (64 atoms): 68 to 1,728 s each on 8 vCPUs (AMD EPYC, Intel Xeon).", "HSE06 band edges of the host in our DFT code (16 atoms): 20 s on 16 vCPUs (AMD EPYC).", "HSE06 relaxation of the host's own cell in our DFT code (16 atoms): 82 s on 8 vCPUs (Intel Xeon).", "HSE06 band edges of the host in our DFT code (16 atoms): 69 s on 8 vCPUs (Intel Xeon).", "DD-RSH-CAM single point, with a search for lower states, in our DFT code, 2 runs (64 atoms): 201 to 668 s each on 8 vCPUs (AMD EPYC).", "DD-RSH-CAM relaxation, with a search for lower states, in our DFT code, 8 runs (64 atoms): 85 to 2,832 s each on 8 vCPUs (AMD EPYC, Intel Xeon).", "DD-RSH-CAM band edges of the host in our DFT code (16 atoms): 29 s on 16 vCPUs (AMD EPYC).", "DD-RSH-CAM relaxation of the host's own cell in our DFT code (16 atoms): 123 s on 8 vCPUs (Intel Xeon).", "DD-RSH-CAM band edges of the host in our DFT code (16 atoms): 55 s on 8 vCPUs (Intel Xeon).", "HSE06 single point of a reference in our DFT code, 2 runs (1 to 2 atoms): 12 to 151 s each on 8 vCPUs (AMD EPYC, Intel Xeon).", "r²SCAN single point, with a search for lower states, in our DFT code, 6 runs (64 atoms): 17 to 118 s each on 8 vCPUs (AMD EPYC, Intel Xeon).", "r²SCAN single point of a reference in our DFT code, 2 runs (1 to 2 atoms): 3 to 21 s each on 8 vCPUs (AMD EPYC, Intel Xeon).", "G₀W₀ of the host in our DFT code (16 atoms): 14 s on 16 vCPUs (AMD EPYC).", "G₀W₀ of a doped supercell in our DFT code (64 atoms): 80 s on 16 vCPUs (Intel Xeon)."]}